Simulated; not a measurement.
{"series": "Films of ScAg (space group Pm-3m) with diffuse faces", "what_changes": "the face and the current's direction", "about": "These values are gathered from the members' own records, and the series may have further members that aren't given here. A pair of members is compared in the methods that have both. The methods disagree on it if two put it in opposite orders, each by more than any stated margin, and it's otherwise too close to tell if one is within that margin. Signs are counted likewise. A percentage is null where the mean size is within the margin. Agreement between methods doesn't show that they're right.", "quantities": [{"quantity": "the resistivity at 10 nm and 295 K, in µΩ cm", "methods_and_checks": ["Plane-wave PAW DFT, on perfect crystals, each at its functional's own 0 K lattice. Each film or square line is a flawless single crystal at 295 K, with the bulk's bands, and with walls that are assumed to scatter every electron diffusely. Grain boundaries, liners, surface states and confinement are left out, so the narrowest widths only show that model's limit. It's solved in the relaxation-time approximation, in which each state takes the transport time of the nearest patch of the Fermi surface in the bulk's full Boltzmann solution for scattering by phonons. A mean is over 192 evenly spread orientations, as for long grains in series. This model passed its lab check on elemental metals' films. With diffuse faces the main method differed from 16 measured rises in resistivity of thin single-crystal films, of 6 elemental metals and nearly all from one laboratory, by 39% on average (12 too low), where our limit for passing is 50%, and gave about half of the one magnet's. It differed from 12 less certain values by a factor of 1.5 on average. An earlier study of this model missed a stricter limit on more films. Lines are unchecked. No compound has a firm check. The indices count a conventional cell whose a, b and c are 3.42, 3.42 and 3.42 Å."], "members": [{"member": "(001), with the current along [100]", "r²SCAN": 21.8, "PBEsol": 24.0, "RPBE": 21.3, "r²SCAN with spin–orbit coupling": 22.8}, {"member": "(001), with the current at right angles to [100]", "r²SCAN": 21.8, "PBEsol": 24.0, "RPBE": 21.3, "r²SCAN with spin–orbit coupling": 22.8}, {"member": "(110), with the current along [001]", "r²SCAN": 21.9, "PBEsol": 24.2, "RPBE": 21.4, "r²SCAN with spin–orbit coupling": 22.9}, {"member": "(110), with the current at right angles to [001]", "r²SCAN": 26.3, "PBEsol": 27.9, "RPBE": 26.2, "r²SCAN with spin–orbit coupling": 27.2}, {"member": "(111), with the current along [10-1]", "r²SCAN": 25.1, "PBEsol": 26.8, "RPBE": 24.9, "r²SCAN with spin–orbit coupling": 26.1}, {"member": "(111), with the current at right angles to [10-1]", "r²SCAN": 25.1, "PBEsol": 26.8, "RPBE": 24.9, "r²SCAN with spin–orbit coupling": 26.1}], "agreement": {"margin": 0.2, "all methods": {"on_each_member's_sign": {"agree": 6, "disagree": 0}, "on_each_pair's_order": {"agree": 11, "disagree": 0, "too_close_to_tell": 4}}, "PBEsol against r²SCAN": {"on_each_member's_sign": {"agree": 6, "disagree": 0}, "on_each_pair's_order": {"agree": 11, "disagree": 0, "too_close_to_tell": 4}, "mean_difference": 1.95, "mean_absolute_difference_as_percent_of_the_mean_size": 8.2, "mean_absolute_difference_in_changes_between_members_as_percent_of_their_mean_size": 15.4}, "RPBE against r²SCAN": {"on_each_member's_sign": {"agree": 6, "disagree": 0}, "on_each_pair's_order": {"agree": 11, "disagree": 0, "too_close_to_tell": 4}, "mean_difference": -0.333, "mean_absolute_difference_as_percent_of_the_mean_size": 1.4, "mean_absolute_difference_in_changes_between_members_as_percent_of_their_mean_size": 9.0}, "r²SCAN with spin–orbit coupling against r²SCAN": {"on_each_member's_sign": {"agree": 6, "disagree": 0}, "on_each_pair's_order": {"agree": 11, "disagree": 0, "too_close_to_tell": 4}, "mean_difference": 0.983, "mean_absolute_difference_as_percent_of_the_mean_size": 4.2, "mean_absolute_difference_in_changes_between_members_as_percent_of_their_mean_size": 1.4}}}]}